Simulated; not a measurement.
{"formula": "Bi6PuO12", "space_group": "R-3", "property": "refractive index and optical absorption", "method": {"name": "r²SCAN with spin–orbit coupling, by independent particles, with the shift that would give HSE06's gap without the coupling, and without excitons, local fields or phonons", "program": "dft", "known_error": "In our tests it missed 15 measured gaps of compounds of Tl, Pb or Bi by 0.4 eV on average, mostly too low, and eight refractive indices were 4% too high."}, "notes": ["Each transition is smeared by 0.1 eV, which limits how well an onset is placed.", "The remaining notes are on the crystal's structure and ground state.", "Where empty 5f levels set the gap, that in r²SCAN can be far narrower than a hybrid functional's, and we haven't tested it against measurement.", "With spin–orbit coupling a gap in r²SCAN is usually too narrow, so it needn't be nearer the real one than the gap without."], "values": {"refractive_index_at_long_wavelengths": 2.28, "electronic_permittivity": 5.18, "refractive_index_at_589_nm": 2.35, "refractive_index_at_589_nm_by_polarisation": {"across c": 2.33, "along c": 2.4}, "birefringence_at_long_wavelengths": 0.058, "birefringence_at_589_nm": 0.069, "abbe_number": 22, "onset_of_direct_absorption_at_1_per_μm_eV": 3.95, "onset_of_direct_absorption_at_10_per_μm_eV": 4.37, "direct_absorption_at_589_nm_per_μm": 0, "efficiency_of_an_ideal_solar_cell_0.5_μm_thick_by_direct_absorption_percent": 1.4}, "structure": {"cell": {"a": 10.548, "c": 9.537}, "sites": [["Bi", "18f", 0.0451, 0.2355, 0.6565], ["Pu", "3a", 0, 0, 0], ["O", "18f", 0.0396, 0.1769, 0.8789], ["O", "18f", 0.038, 0.197, 0.3856]], "relaxed_in": "r²SCAN", "starting_structure": "a calculated one from the Alexandria database"}, "ground_state": {"method": "r²SCAN", "program": "dft", "energy_above_hull_meV_per_atom": 29, "magnetic_order": "none"}, "notes_on_the_results": {"notes": ["Every transition is moved up by 1.98 eV, which without the coupling would make the least direct gap 3.21 eV, as in HSE06. The coupling narrows r²SCAN's least direct gap by 0.23 eV, to 1.00 eV, which the shift makes 2.98 eV. It narrows r²SCAN's band gap by 0.24 eV, and the same change turns the 3.21 eV in HSE06 into 2.97 eV.", "Direct absorption that is under 1 per μm, but can still matter in a thick piece, begins at the least direct gap of 2.98 eV.", "Some polarisation reaches 1 per μm at 3.90 eV, and at 3.99 eV all of them do, a spread of 0.09 eV. By axis, it is first reached at 3.99 eV across c and 3.90 eV along c.", "Up to 10 eV, the mean ε₂, smoothed by 0.1 eV, has peaks of 2.8 at 4.7 eV and 7.2 at 6.5 eV.", "Sunlight (AM1.5G) offers 2.0 mA/cm² above the band gap of 2.97 eV, of which a film 500 nm thick on a mirror, with no reflection at its front, absorbs 0.6. With only the radiative loss of a perfect absorber with that gap, a film's efficiency would be 1.4%. That is as uncertain as the absorption near the edge.", "Without the coupling, by the same functional and shift, absorption would reach 1 per μm at 4.40 eV, which is 1.19 eV above its band gap of 3.21 eV; the spread between polarisations would be 0.10 eV; the index at 589 nm would be 2.31; the Abbe number would be 25.5; a film's efficiency would be 0.4%.", "Local fields would lower the index and the absorption most for light polarised perpendicular to its chains. The shift exceeds the unshifted direct gap with the coupling, so the strength of the absorption near the edge is uncertain. r²SCAN misplaces the f levels of Pu, so the transitions from or to them are unreliable.", "HSE06's own gap with the coupling is 2.63 eV, where this spectrum takes 2.97.", "The remaining notes are on the crystal's structure and ground state.", "The crystal lies 29 meV per atom above another structure of this formula, one from Alexandria in space group P-1, which starts out like this one and relaxes to a lower minimum."]}, "run_times": {"this_property": ["r²SCAN single point (19 atoms, 54 k-points): 36 s on 4 vCPUs (Intel Xeon).", "r²SCAN single point (19 atoms, 144 k-points): 13 s on 16 vCPUs (Intel Xeon).", "HSE06 single point with band energies (19 atoms, 54 k-points, bands at 2 k-points): 1.9 min on 16 vCPUs (AMD EPYC).", "r²SCAN+SOC single point with band energies (19 atoms, 54 k-points, with a search for the band edges over many further k-points): 8.6 min on 16 vCPUs (Intel Xeon).", "r²SCAN+SOC single point with independent-particle optics (19 atoms, 160 k-points, 1,280-point k-mesh for the optics, 150 empty bands): 89 min on 16 vCPUs (Intel Xeon).", "r²SCAN single point with independent-particle optics (19 atoms, 160 k-points, 1,280-point k-mesh for the optics, 75 empty bands): 2.6 min on 16 vCPUs (Intel Xeon).", "r²SCAN single point with independent-particle optics (19 atoms, 4×4×4 k-mesh, 75 empty bands, k·p interpolation between the k-points): 12 min on 4 vCPUs (Intel Xeon).", "Together these used 28 vCPU-hours."]}}